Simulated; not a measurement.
{"formula": "LaNbSi", "space_group": "P4/nmm", "property": "a calculation that gave no result", "of": {"calculation": "magnetocrystalline anisotropy", "settings": {"functional": "r2SCAN", "self-consistent": false}}, "method": {"name": "magnetocrystalline anisotropy, for the crystal as relaxed in r²SCAN", "program": "dft"}, "notes": ["The remaining notes are on the crystal's structure and ground state.", "r²SCAN can give a metal moments that are too large, or that the real one lacks, and can choose the wrong order."], "caution": "The crystal's structure or ground state is in some doubt; see the notes after the results.", "structure": {"origin_choice": 2, "cell": {"a": 4.071, "c": 8.47}, "sites": [["La", "2c", 0.25, 0.25, 0.3501], ["Nb", "2a", 0.75, 0.25, 0], ["Si", "2c", 0.25, 0.25, 0.7888]], "relaxed_in": "r²SCAN", "starting_structure": "a calculated one from the Alexandria database"}, "ground_state": {"method": "r²SCAN", "program": "dft", "energy_above_hull_meV_per_atom": 27, "magnetic_order": "ferromagnetic", "kind_of_order_is_decided_in_this_method": false}, "notes_on_the_results": {"notes": ["The anisotropy is not settled, since the spins' response to spin–orbit coupling could not be solved.", "The remaining notes are on the crystal's structure and ground state.", "The magnetic order is undecided, since a rougher run with opposed spins, which are slight within the atomic spheres, ended near or below parallel spins and wasn't followed up."]}, "run_times": {"this_calculation": ["r²SCAN single point with force-theorem magnetic anisotropy, stopped by an error, 2 runs (6 atoms, 405 k-points, spin-polarised): 21 to 33 s each on 16 vCPUs (AMD EPYC)."]}}